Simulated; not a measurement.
{"formula": "MgHfPtCu", "space_group": "F-43m", "property": "relaxed structure and formation energy", "method": {"name": "r²SCAN", "program": "dft", "known_error": "On alloys and other crystals with few anions or none in our tests, it missed measured formation enthalpies by 0.05 eV per atom and volumes by 1.5% on average. Its competing phases and elements may have used any of our builds. Put on one zero, their energies agreed within 0.13 meV per atom in nine of ten, but about one magnetic run in fifty ended in another state."}, "notes": ["A learned potential took the relaxation's first steps, and DFT finished it. No distortion of lower symmetry was looked for, except any that an order of spins or orbitals brings, so the crystal may be unstable against one.", "The values with spin–orbit coupling rest on a further run, with no atom moved. All the others leave it out.", "The hull is built from a list of measured and predicted phases of these elements, in the same method. Most of those were relaxed by a learned potential and then loosely by DFT, which in a few left the potential's cell as it was.", "In our tests the cohesive energies of 22 transition metals missed by 0.4 eV per atom on average, and a compound carries its elements' errors in proportion.", "The states at the Fermi level are averaged over about 0.1 eV.", "Our list of phases has no other structure of this formula, so none was compared."], "values": {"formation_energy_eV_per_atom": -0.644, "energy_above_hull_meV_per_atom": 33, "cohesive_energy_eV_per_atom": 5.06, "band_gap_eV": 0.0, "states_at_fermi_level_per_eV_per_atom": 0.52, "unenhanced_sommerfeld_coefficient_mJ_per_K2_per_mol_of_atoms": 1.21, "density_g_per_cm3": 11.69, "volume_Å3_per_atom": 16.38, "magnetic_order": "none", "formation_energy_with_spin_orbit_eV_per_atom": -0.639, "band_gap_with_spin_orbit_eV": 0.0, "states_at_fermi_level_with_spin_orbit_per_eV_per_atom": 0.52, "dimensions_of_bonding": 3, "is_polar": false, "nearest_neighbours_Å": {"Hf–Pt": 2.77, "Mg–Cu": 2.77, "Mg–Pt": 2.77}, "neighbours": {"Mg": "4 Cu at 2.77 Å, 4 Pt at 2.77 Å and 6 Hf at 3.20 Å", "Hf": "4 Pt at 2.77 Å, 4 Cu at 2.77 Å and 6 Mg at 3.20 Å", "Pt": "4 Mg at 2.77 Å, 4 Hf at 2.77 Å and 6 Cu at 3.20 Å", "Cu": "4 Mg at 2.77 Å, 4 Hf at 2.77 Å and 6 Pt at 3.20 Å"}, "lowest_mixture_of_other_formulas": [{"formula": "Mg2Hf3Pt3", "space_group": "P6_3/mcm", "share_of_atoms": 0.5, "formation_energy_eV_per_atom": -0.954, "structure_is_by_analogy": true}, {"formula": "MgCu2", "space_group": "Fd-3m", "share_of_atoms": 0.375, "formation_energy_eV_per_atom": -0.126, "structure_is_from": "the Materials Project"}, {"formula": "HfPt", "space_group": "Cmcm", "share_of_atoms": 0.125, "formation_energy_eV_per_atom": -1.221, "structure_is_from": "the Materials Project"}], "energy_above_that_mixture_meV_per_atom": 33}, "structure": {"cell": {"a": 6.4}, "sites": [["Mg", "4a", 0, 0, 0], ["Hf", "4b", 0.5, 0.5, 0.5], ["Pt", "4c", 0.25, 0.25, 0.25], ["Cu", "4d", 0.75, 0.75, 0.75]], "relaxed_in": "r²SCAN", "before_relaxation": {"source": "a calculated one from the Alexandria database", "space_group": "F-43m", "cell": {"a": 6.443}, "sites": [["Mg", "4a", 0, 0, 0], ["Hf", "4b", 0.5, 0.5, 0.5], ["Pt", "4c", 0.25, 0.25, 0.25], ["Cu", "4d", 0.75, 0.75, 0.75]]}}, "notes_on_the_results": {"notes": ["The formation energy is relative to hcp Mg, hcp Hf, fcc Pt and fcc Cu.", "No lower state came from starting with parallel or opposed spins."]}, "run_times": {"relaxation_and_ground_state": ["The learned potential PET-MAD, first guess at the structure, which DFT may not use (4 atoms): 10 s on 4 vCPUs (Intel Xeon).", "r²SCAN single point, 7 runs: from 6 s (4 atoms, 8×8×8 k-mesh, light settings) to 19 s (8 atoms, 256 k-points, spin-polarised, light settings) on 4 vCPUs (AMD EPYC), summing to 74 s.", "r²SCAN relaxation, 2 runs (4 atoms): 11 s (8×8×8 k-mesh, 5 steps) and 21 s (15×15×15 k-mesh, 4 steps) on 4 vCPUs (AMD EPYC).", "r²SCAN single point with band energies (4 atoms, 9×9×9 k-mesh, bands at 132 k-points): 13 s on 4 vCPUs (AMD EPYC).", "r²SCAN single point with density of states (4 atoms, 13×13×13 k-mesh): 11 s on 4 vCPUs (AMD EPYC).", "r²SCAN+SOC single point with density of states (4 atoms, 13×13×13 k-mesh): 12 s on 16 vCPUs (AMD EPYC).", "Together these used 13 vCPU-minutes."]}}